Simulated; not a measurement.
{"material": "amorphous Sb₂₇Ge₅Se₆₈", "nominal_atomic_percent": {"Ge": 5.0, "Sb": 27.0, "Se": 68.0}, "how_its_cells_were_made": "A learned potential (a NEP) cooled 6 melts of about 100 atoms (starting temperature 1200 K) at 0.7 K/ps, under 0.3 GPa, and another, PET-MAD, annealed them. VASP, in r²SCAN+rVV10 without spin, then relaxed each glass's atoms and volume at 0 K. The melts were cooled under a load, which was chosen to bring six trial glasses near their measured densities. So fast a quench leaves more disorder than a real glass has, and the composition may really crystallise or unmix.", "cell": "Number 1 of 6. One cell's values scatter about the glass's.", "atoms_in_the_cell": {"Ge": 5, "Sb": 26, "Se": 66}, "structure": {"method": "A learned potential's quench, last relaxed in r²SCAN+rVV10 by our DFT code.", "cubic_cell_side_angstrom": 14.162, "positions_angstrom": {"Ge": [[7.47, 6.44, 7.04], [10.19, 11.78, 7.82], [2.78, 7.11, 13.11], [14.05, 7.86, 4.01], [3.04, 10.32, 9.22]], "Sb": [[4.62, 3.02, 10.51], [1.47, 0.55, 11.14], [4.46, 12.84, 6.71], [5.55, 9.18, 4.95], [5.91, 6.0, 13.81], [7.14, 2.19, 1.38], [1.02, 9.94, 1.36], [3.35, 3.2, 0.62], [0.49, 8.59, 11.11], [9.63, 6.41, 13.37], [9.13, 7.17, 3.43], [7.41, 11.28, 1.88], [14.04, 1.78, 2.79], [10.44, 13.35, 0.48], [11.36, 10.45, 2.64], [0.23, 5.45, 6.35], [10.31, 2.35, 12.17], [3.95, 1.52, 4.04], [12.28, 0.98, 8.1], [8.93, 4.85, 9.63], [7.44, 8.53, 10.78], [5.03, 13.18, 11.83], [11.99, 4.55, 1.6], [2.25, 1.94, 7.45], [13.83, 11.27, 7.71], [7.59, 0.37, 5.06]], "Se": [[8.28, 0.29, 13.81], [4.04, 11.83, 2.32], [1.49, 7.67, 5.74], [11.84, 0.17, 11.77], [10.77, 2.52, 4.45], [10.92, 9.84, 6.58], [13.66, 10.2, 3.99], [9.62, 10.05, 4.65], [6.95, 8.61, 2.65], [4.99, 10.92, 10.41], [2.32, 9.5, 13.05], [0.14, 2.72, 8.75], [12.86, 8.07, 9.2], [9.74, 13.48, 3.03], [0.44, 7.44, 1.73], [2.43, 0.98, 1.78], [4.99, 3.67, 2.74], [4.48, 6.3, 11.66], [12.1, 2.94, 6.34], [9.28, 10.87, 0.16], [11.88, 5.07, 13.25], [13.17, 10.94, 13.99], [6.16, 0.16, 2.73], [4.56, 0.5, 9.72], [6.46, 5.78, 9.05], [8.31, 2.38, 8.71], [9.67, 5.62, 7.19], [4.47, 6.76, 5.14], [9.76, 7.3, 10.55], [7.3, 8.8, 6.9], [0.45, 4.12, 1.68], [2.57, 8.04, 9.49], [0.72, 6.28, 12.32], [6.49, 5.55, 5.05], [5.38, 1.98, 13.63], [3.71, 6.69, 1.05], [13.59, 13.22, 2.28], [13.53, 5.89, 8.81], [11.3, 3.71, 10.15], [2.84, 13.35, 4.76], [8.05, 4.5, 12.28], [2.7, 13.23, 12.9], [7.09, 8.33, 13.41], [5.56, 1.63, 6.2], [12.46, 9.34, 12.5], [14.03, 13.68, 6.73], [13.76, 0.88, 12.94], [10.12, 13.76, 6.59], [8.08, 11.7, 8.92], [12.03, 13.34, 4.02], [2.35, 2.9, 11.88], [12.43, 6.36, 4.85], [11.91, 11.62, 9.44], [8.76, 5.28, 1.64], [2.11, 3.13, 5.12], [5.29, 11.11, 0.39], [8.28, 1.28, 10.76], [11.79, 1.96, 1.28], [11.06, 7.96, 1.89], [3.63, 3.96, 8.3], [1.08, 11.47, 9.99], [3.39, 9.82, 3.29], [8.52, 2.88, 4.92], [3.14, 10.51, 6.85], [8.58, 10.92, 11.09], [6.48, 11.85, 5.4]]}}, "density": {"method": "The volume that VASP's r²SCAN+rVV10 gave after the learned potential's quench.", "known_error": "It was about 4% under the measured density in 32 chalcogenide glasses and films.", "g_per_cm3": 5.11}, "thermal_conductivity": {"method": "Calculated by the harmonic theory of Allen and Feldman, in r²SCAN+rVV10 without spin, by our plane-wave PAW DFT code. That relaxed the cell's atoms again at its volume, to 0.003 eV/Å, and found its force constants by perturbation theory, at 300 eV and Γ. They were interpolated to 4×4×4 wavevectors. The long-ranged forces of the Born charges are left out in this cell, where the filled and empty levels at that k-point, which may be a defect's, lie within 0.5 eV, and the levels there are smeared by 0.05 eV. A mode's diffusivity sums its couplings to the others by the heat flux, and we gave that sum's delta function a Gaussian's standard deviation of 0.36 meV, which is four spacings of the lower half of the modes. The modes have Bose–Einstein statistics, and the structure is frozen at every temperature. Anharmonicity, the long free paths of sound waves, any electrons' heat and a film's interfaces are left out.", "known_error": "It usually reads low, and it failed its check on changes. For about 35 chalcogenide glasses and films at room temperature, it gave a median of about 0.75 of the measured value, and 0.6 to 1.15 for eight in ten. Most bulk selenides read about 0.7, as did Ge₂Sb₂Te₅, the best-measured film, while one laboratory's films and two Te-rich glasses mostly read high. It followed the changes among bulk Ge–Ga–Se glasses, but among like tellurides it did worse than assuming none. Other temperatures are unchecked, and many such glasses soften or crystallise below 600 K.", "cautions": ["Some of these results are doubtful; see the notes after them."], "at_300_k_w_per_m_k": 0.17, "along_x_y_and_z_at_300_k_w_per_m_k": [0.185, 0.151, 0.174], "by_temperature_w_per_m_k": {"100 K": 0.155, "150 K": 0.164, "200 K": 0.167, "250 K": 0.169, "300 K": 0.17, "400 K": 0.171, "500 K": 0.171, "600 K": 0.172}, "notes_on_the_results": {"cautions": ["In this cell, some interpolated modes away from Γ are imaginary, and are left out."]}}, "run_times": ["r²SCAN+rVV10 relaxation, perturbation theory and Allen–Feldman sums in our DFT code (97 atoms): 939 s on 16 vCPUs (AMD EPYC)."]}